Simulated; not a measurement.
{"formula": "YScAuZn", "space_group": "F-43m", "property": "Bader charges", "method": {"name": "r²SCAN, with Bader's analysis of the density", "program": "our DFT code", "known_error": "In our tests on over 100 crystals, our DFT code's and VASP's mean charges of an element differed by 0.01 e in the median, and by about 0.3 e at most, in perchlorates, where our DFT code's match a calculation with all the electrons."}, "notes": ["A Bader charge is not an oxidation state: in a salt it's usually smaller, and in an alloy it also counts how the atoms share the space.", "Our own script averages the atoms' charges, and gives any maximum of the density on a bond between two like atoms of a non-metal or metalloid to those atoms.", "Electrons between the atoms, as in an electride, count as an atom's unless the density has a maximum there.", "The values leave out spin–orbit coupling."], "values": {"mean_charges_e": {"Y": 1.66, "Sc": 1.55, "Au": -2.12, "Zn": -1.08}, "mean_basin_volumes_Å3": {"Y": 15.5, "Sc": 12.4, "Au": 32.1, "Zn": 23.8}}, "structure": {"cell": {"a": 6.948}, "sites": [["Y", "4a", 0, 0, 0], ["Sc", "4b", 0.5, 0.5, 0.5], ["Au", "4c", 0.25, 0.25, 0.25], ["Zn", "4d", 0.75, 0.75, 0.75]], "relaxed_in": "r²SCAN", "starting_structure": "a calculated one from the Alexandria database"}, "ground_state": {"method": "r²SCAN", "program": "our DFT code", "energy_above_hull_meV_per_atom": 65, "magnetic_order": "none"}, "run_times": {"this_property": ["Our DFT code, r²SCAN single point with Bader charges (4 atoms, 14×14×14 k-mesh): 12 s on 4 vCPUs (AMD EPYC)."]}}